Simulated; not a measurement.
{"conductor": "Re (hcp)", "boundary": "Σ13 (31-40)[0001] symmetric tilt boundary", "disorientation_deg": 27.8, "series": ["The resistance of grain boundaries in Re (hcp): symmetric tilt about [0001]", "The resistance of grain boundaries in Re (hcp): twins by 180° about the boundary's normal", "The resistance of the Σ13 (31-40)[0001] symmetric tilt boundary in hcp conductors"], "method": "Landauer transmission at zero bias between two semi-infinite perfect crystals, from plane-wave PAW DFT in our DFT code, in r²SCAN, PBEsol, LAK (the meta-GGA of Lebeda, Aschebrock and Kümmel) and PBEsol+SOC (with spin–orbit coupling), all on one structure. The junction's potential comes from a slab of 291 atoms, with about 15 Å or more of each crystal, k-points that span 38 Å or more, a Gaussian smearing of 0.1 eV and no search for lower electronic states. Each crystal's potential comes from a bulk run of its own. The plane waves fade out smoothly around 420 eV in r²SCAN, 330 eV in PBEsol, 570 eV in LAK and 330 eV in PBEsol+SOC. The conductance per area, G, is averaged over the electrons' energies at 300 K, with the atoms at rest, and is summed over 503 inequivalent k-points in r²SCAN, which the program refined. With G₁ and G₂ the perfect crystals' ballistic conductances, the specific resistance is 1/G − (1/G₁ + 1/G₂)/2, a formula that takes the arriving electrons' directions to be randomised. 1 fΩ m² is 10⁻¹⁵ Ω m². In r²SCAN, PBEsol, LAK and PBEsol+SOC we left out the program's second self-consistent run, at 300 K and on refined k-points.", "structure_found_by": "The clean boundary is flat, ordered and at 0 K. 7,440 trials on interatomic potentials, ranked by the learned potential PET-MAD, proposed its forms. r²SCAN relaxed the best in a periodic bicrystal, whose boundaries are about 13 Å apart, and this is the lowest that ended soundly, or the simplest that ties with it. It was then set between two perfect crystals at r²SCAN's lattice, which were held at the offset of that bicrystal's grains, and r²SCAN relaxed the 19 Å between them again, in a slab with about 7 Å or more of each.", "tests": "On 15 ordered grain boundaries in 11 conductors, 25 Å of each crystal in the slab changed the resistance by at most 0.5%. Relaxing a region about 10 Å thicker around each of those boundaries changed its resistance by at most 2%. As a second code, SIESTA with TBtrans repeated 200 of our smaller ordered boundaries in PBEsol, on the same structures and by the same formula. Of those, 95 had a guest, and 183 were drawn at random. It gave no result on 2 more. Our DFT code's whole resistance differed from SIESTA's by a median 1.3%, and by at most 20%.", "lab_check": "This method missed its lab check. As a share of what measured polycrystals show for each boundary crossed, which is itself uncertain by up to twofold, the median resistance of clean coincidence boundaries was about 90% in Al, 20% in Cu and 20% in Ni. Against less certain measurements it was about 50% in Au and 80% in Mo. Aluminium's coherent twin resisted 9 times as much as in its one measurement, in each of two programs. Earlier studies by this method missed too, as real boundaries in bulk metals resisted more than the calculated ones.", "results": {"r²SCAN": {"specific_resistance_fOhm_m2": 1.75, "conductance_per_fOhm_m2": 0.377, "perfect_crystal's_ballistic_conductance_per_fOhm_m2": 1.11, "percent_of_channels_reflected": 66.1, "program's_estimate_of_the_k_sum's_error_in_the_conductance_percent": 0.6}, "PBEsol": {"specific_resistance_fOhm_m2": 1.61, "conductance_per_fOhm_m2": 0.4036, "perfect_crystal's_ballistic_conductance_per_fOhm_m2": 1.15, "percent_of_channels_reflected": 64.9, "program's_estimate_of_the_k_sum's_error_in_the_conductance_percent": 0.6}, "LAK": {"specific_resistance_fOhm_m2": 2.11, "conductance_per_fOhm_m2": 0.3244, "perfect_crystal's_ballistic_conductance_per_fOhm_m2": 1.03, "percent_of_channels_reflected": 68.4, "program's_estimate_of_the_k_sum's_error_in_the_conductance_percent": 0.7}, "PBEsol+SOC": {"specific_resistance_fOhm_m2": 1.85, "conductance_per_fOhm_m2": 0.3447, "perfect_crystal's_ballistic_conductance_per_fOhm_m2": 0.956, "percent_of_channels_reflected": 63.9, "program's_estimate_of_the_k_sum's_error_in_the_conductance_percent": 0.8}}, "range_across_methods_as_percent_of_their_mean": 27.3, "resistivity_that_one_such_boundary_across_a_line_every_10_nm_would_add_uOhm_cm": {"r²SCAN": 17.5, "PBEsol": 16.1, "LAK": 21.1, "PBEsol+SOC": 18.5}, "copper_calculated_likewise": {"boundary": "Σ5 (210)[001] symmetric tilt boundary", "specific_resistance_fOhm_m2": {"r²SCAN": 0.142, "PBEsol": 0.14, "LAK": 0.146}, "this_boundary's_over_that": {"r²SCAN": 12, "PBEsol": 12, "LAK": 14}}, "the_boundary": {"about": "In r²SCAN, for the clean boundary in the periodic bicrystal. A bond joins atoms within 3.32 Å. An atom is disturbed if its neighbours lie, as a root mean square, over a tenth of the shortest bond from their places in either grain.", "lattice_constants_A": [2.758, 2.758, 4.462], "energy_J_m2": 1.535, "excess_volume_A3_per_A2": 0.32, "repeat's_area_A2": 88.7, "the_boundary's_plane_is": "no mirror or glide plane", "disturbed_atoms_per_nm2": 42.8, "net_bonds_missing_per_nm2": 16.9, "shortest_distances_A": {"bicrystal": {"Re–Re": 2.45}, "bulk": {"Re–Re": 2.74}}}, "its_electrons": {"method": "r²SCAN", "percent_reflected_at_0.15_eV_below_the_Fermi_level_at_it_and_0.15_eV_above": [66, 66, 66], "least_and_most_Bader_charge_e": {"between_the_crystals": {"Re": [-0.11, 0.11]}, "in_the_lower_crystal": {"Re": 0.0}}}, "structure": {"repeat_in_the_plane_A": [[8.9239, 0.0, 0.0], [4.462, 9.9451, 0.0]], "lower_crystal": {"fills_the_heights_below_A": 3.491, "vectors_A": [[4.462, 0.0, 0.0], [0.0, 9.9451, 0.0], [0.0, -2.6775, 0.6625]], "atoms_A": [["Re", 10.04, 1.758, 5.92], ["Re", 7.809, 3.288, 6.362]]}, "atoms_between_A": [["Re", 3.348, 4.049, 3.72], ["Re", 7.807, 4.048, 3.719], ["Re", 10.04, 9.786, 3.938], ["Re", 5.578, 9.792, 3.938], ["Re", 3.345, 1.371, 4.379], ["Re", 7.81, 1.371, 4.379], ["Re", 10.04, 7.113, 4.601], ["Re", 5.578, 7.115, 4.6], ["Re", 7.799, 8.643, 5.05], ["Re", 12.28, 8.643, 5.05], ["Re", 10.04, 4.428, 5.256], ["Re", 5.578, 4.438, 5.26], ["Re", 7.801, 5.97, 5.706], ["Re", 3.354, 5.97, 5.707], ["Re", 1.116, 1.743, 5.938], ["Re", 5.578, 1.76, 5.9], ["Re", 7.816, 3.281, 6.377], ["Re", 3.34, 3.281, 6.377], ["Re", 5.578, 9.033, 6.595], ["Re", 10.04, 9.022, 6.593], ["Re", 3.35, 0.62, 7.036], ["Re", 7.806, 0.62, 7.036], ["Re", 10.04, 6.354, 7.227], ["Re", 5.578, 6.35, 7.242], ["Re", 7.852, 7.887, 7.702], ["Re", 12.227, 7.887, 7.702], ["Re", 5.578, 3.679, 7.877], ["Re", 10.04, 3.621, 7.916], ["Re", 3.364, 5.181, 8.31], ["Re", 7.793, 5.181, 8.31], ["Re", 5.578, 0.995, 8.5], ["Re", 1.116, 1.009, 8.642], ["Re", 3.331, 2.537, 9.102], ["Re", 7.826, 2.537, 9.102], ["Re", 5.577, 8.246, 9.182], ["Re", 10.04, 8.274, 9.285], ["Re", 7.734, 9.803, 9.655], ["Re", 12.345, 9.803, 9.655], ["Re", 10.041, 5.555, 9.765], ["Re", 5.578, 5.684, 9.912], ["Re", 7.785, 7.065, 10.342], ["Re", 3.371, 7.066, 10.342], ["Re", 5.578, 3.186, 10.528], ["Re", 10.04, 2.95, 10.619], ["Re", 3.352, 4.477, 11.001], ["Re", 5.577, 0.725, 10.997], ["Re", 7.805, 4.477, 11.001], ["Re", 1.116, 0.072, 11.293], ["Re", 3.31, 1.679, 11.854], ["Re", 7.845, 1.679, 11.854], ["Re", 8.701, 8.777, 11.934], ["Re", 11.377, 8.776, 11.933], ["Re", 5.578, 7.59, 11.956], ["Re", 10.039, 6.23, 12.164], ["Re", 5.577, 2.618, 13.158], ["Re", 2.394, 4.054, 13.226], ["Re", 8.76, 4.054, 13.226], ["Re", 1.115, 1.686, 13.26], ["Re", 7.692, 6.597, 13.286], ["Re", 3.463, 6.597, 13.286], ["Re", 5.577, 5.083, 13.575], ["Re", 7.517, 9.446, 13.974], ["Re", 12.561, 9.447, 13.974], ["Re", 10.039, 7.944, 14.322], ["Re", 5.577, 7.775, 14.602], ["Re", 7.672, 2.03, 14.661], ["Re", 3.483, 2.031, 14.661], ["Re", 5.577, 0.453, 15.08], ["Re", 7.712, 4.765, 15.413], ["Re", 3.443, 4.765, 15.413], ["Re", 1.115, 0.499, 15.419], ["Re", 10.04, 3.258, 15.723], ["Re", 5.577, 3.233, 15.831], ["Re", 12.138, 7.43, 15.891], ["Re", 7.94, 7.43, 15.891], ["Re", 10.039, 5.827, 16.414], ["Re", 5.577, 5.908, 16.424], ["Re", 3.409, 0.138, 16.694], ["Re", 7.746, 0.138, 16.694], ["Re", 10.039, 8.535, 17.114], ["Re", 5.577, 8.519, 17.176], ["Re", 7.873, 2.829, 17.325], ["Re", 3.282, 2.829, 17.325], ["Re", 5.577, 1.303, 17.75], ["Re", 1.115, 1.327, 17.861], ["Re", 3.355, 5.53, 18.01], ["Re", 7.8, 5.53, 18.01], ["Re", 10.039, 3.994, 18.419], ["Re", 5.577, 3.977, 18.434], ["Re", 7.769, 8.189, 18.639], ["Re", 12.31, 8.189, 18.639], ["Re", 10.039, 6.66, 19.073], ["Re", 5.577, 6.629, 19.131], ["Re", 7.775, 0.922, 19.32], ["Re", 3.38, 0.922, 19.32], ["Re", 5.577, 9.332, 19.798], ["Re", 10.039, 9.322, 19.755], ["Re", 7.791, 3.595, 19.979], ["Re", 3.364, 3.595, 19.979], ["Re", 1.115, 2.082, 20.434], ["Re", 5.577, 2.067, 20.427], ["Re", 7.838, 6.275, 20.644], ["Re", 3.316, 6.275, 20.643], ["Re", 10.039, 4.745, 21.086], ["Re", 5.577, 4.737, 21.093], ["Re", 7.811, 8.947, 21.309], ["Re", 12.268, 8.947, 21.309], ["Re", 10.039, 7.424, 21.748], ["Re", 5.577, 7.411, 21.755], ["Re", 3.329, 1.68, 21.975], ["Re", 7.825, 1.68, 21.975]], "upper_crystal": {"fills_the_heights_above_A": 22.198, "vectors_A": [[-4.462, 0.0, 0.0], [0.0, -9.9451, 0.0], [0.0, 2.6775, 0.6625]], "atoms_A": [["Re", 3.346, 8.187, 18.665], ["Re", 5.577, 6.657, 19.107]]}}, "run_times": ["r²SCAN relaxation between two leads, in our DFT code (195 atoms): 1,552 s on 32 vCPUs (Intel Xeon).", "r²SCAN transmission in our DFT code (291 atoms): 906 s on one H100.", "PBEsol transmission in our DFT code (291 atoms): 800 s on one H100.", "LAK transmission in our DFT code (291 atoms): 1,239 s on one H100.", "PBEsol+SOC transmission in our DFT code (291 atoms): 6,636 s on one H100."]}